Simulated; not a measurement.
{"formula": "NaPO3", "space_group": "P-1", "property": "point defect", "of": {"defect": "interstitial O"}, "method": {"name": "r²SCAN supercell at one k-point, searched from several starting structures in PBEsol, corrected for its size, and set against HSE06's band edges", "program": "VASP 6.6.1, with our DFT code for the band edges and the permittivity, and pydefect 0.10.1 for the correction"}, "notes": ["Charges from +2 to −2 were calculated, in a supercell of 90 atoms whose images lie 10.0 Å apart. There, at one mean-value k-point, away from Γ, VASP relaxed 17 defect structures with PBEsol, and then, with r²SCAN, the best at each charge that the defect held. A relaxation stops, often at its first step in the second functional, once it is predicted to gain under 4 meV more in the first or 8 meV in the second, and that gain is counted. One that runs out of steps may have up to 50 meV left. The size correction (after Kumagai and Oba) uses a static permittivity of 4.6 to 5.8 by axis.", "The remaining notes are on the crystal's structure and ground state.", "The gap in r²SCAN is typically 20 to 30% too narrow, by our tests."], "caution": "Some of these results are doubtful; see the notes after them.", "values": {"host_band_gap_eV": 7.2, "stable_charges": [1, 0, -1, -2], "transition_levels": [{"charges": "+1/0", "above_valence_band_eV": 1.39, "below_conduction_band_eV": 5.81}, {"charges": "0/-1", "above_valence_band_eV": 2.89, "below_conduction_band_eV": 4.31}, {"charges": "-1/-2", "above_valence_band_eV": 3.3, "below_conduction_band_eV": 3.9}], "formation_energy_with_fermi_level_at_valence_band_top_eV": {"+2": 2.49, "+1": 1.94, "0": 3.33, "-1": 6.22, "-2": 9.52}, "formation_energy_with_fermi_level_in_mid_gap_eV": 2.32, "growth_for_these_energies": {"favours_the_defect": "most", "chemical_potentials_from_elements_at_0_K_eV": {"O": -1.1}, "in_equilibrium_with": ["O₂ gas at 1000 K and 1 bar"]}, "opposite_growth": {"chemical_potentials_from_elements_at_0_K_eV": {"O": -3.32}, "in_equilibrium_with": ["elemental P", "solid Na₅P₃O₁₀ from the Materials Project"], "adds_to_formation_energy_eV": 2.22}, "unpaired_electrons": {"+1": 1, "0": 0, "-1": 1, "-2": 0}, "capture_of_a_carrier": {"charge_before": -1, "captures": "electron", "zero_phonon_line_eV": 3.9, "relaxation_energy_eV": 3.06, "mean_phonon_energy_meV": null, "huang_rhys_factor": null, "classical_barrier_to_nonradiative_capture_eV": null, "emission_peak_if_radiative_eV": null, "emission_width_at_300_K_eV": null}}, "structure": {"cell": {"a": 7.017, "b": 7.066, "c": 7.832, "alpha": 93.61, "beta": 103.12, "gamma": 90.01}, "sites": [["Na", "2i", 0.0551, 0.2516, 0.2799], ["Na", "2i", 0.256, 0.4769, 0.0148], ["Na", "2i", 0.4215, 0.7434, 0.7017], ["P", "2i", 0.0405, 0.7369, 0.3187], ["P", "2i", 0.2806, 0.9461, 0.1162], ["P", "2i", 0.3792, 0.2644, 0.6784], ["O", "2i", 0.0431, 0.5623, 0.2016], ["O", "2i", 0.1271, 0.7334, 0.5099], ["O", "2i", 0.132, 0.9133, 0.2424], ["O", "2i", 0.1772, 0.1839, 0.7105], ["O", "2i", 0.2424, 0.8062, 0.962], ["O", "2i", 0.2755, 0.1541, 0.0956], ["O", "2i", 0.3658, 0.2694, 0.4873], ["O", "2i", 0.4415, 0.4381, 0.7968], ["O", "2i", 0.4893, 0.9124, 0.247]], "relaxed_in": "r²SCAN", "starting_structure": "a calculated one from the Materials Project"}, "ground_state": {"method": "r²SCAN", "program": "our DFT code", "energy_above_hull_meV_per_atom": 0, "magnetic_order": "none"}, "notes_on_the_results": {"notes": ["Aligned by the mean electrostatic potential, HSE06's valence-band top lies 0.85 eV below r²SCAN's, and its conduction-band bottom 0.33 eV above r²SCAN's, whose gap is 6.02 eV with the supercell's settings. Unless it is said below, a deep level stays put while those edges move, so its depth changes by that edge's shift.", "At a charge of −2, it has 2 P at 1.56 to 1.78 Å and 1 Na at 2.30 Å, and one P atom has moved 0.8 Å towards it. At a charge of −1, with one unpaired electron and 92% of the atoms' spin on two O, it has 1 P at 1.61 Å and 1 Na at 2.26 Å, and one O atom has moved 0.9 Å away from it. At a charge of 0, it has 1 O at 1.56 Å and 1 P at 1.78 Å. At a charge of +1, with one unpaired electron and 66% of the atoms' spin on one O, it has 1 O at 1.35 Å.", "At a charge of +2 it or the atoms near it can rearrange, but the best such structure that was found misses being stable by 0.55 eV where it comes nearest: it has 1 O at 1.39 Å.", "From its element at 0 K, whatever else that would form, it costs 1.10 eV less.", "At a charge of −1 the defect can capture an electron from the conduction-band bottom, which frees 3.90 eV. The atoms then rearrange, by 13.6 amu^½ Å in mass-weighted distance, and give 3.06 eV to phonons, so the emission peaks at 0.84 eV. Of that relaxation, 0.69 eV is the correction for the cell's size, mostly for the ions' polarisation beyond it. The motion and its forces are only those within the cell. An atom moves by 1.5 Å or more, so that distance is too long if a like site lies nearer. By the forces that set off that motion, the phonons' mean energy is 63 meV, and so the Huang–Rhys factor is 49. That makes the band 1.04 eV wide at half its height in the cold, and 1.13 eV at 300 K. The two states' parabolas cross 0.06 eV up, which is the classical barrier to capture without light. Any error in HSE06's gap passes into these energies. One pair of parabolas doesn't describe so long a move, so the phonons' energy, the Huang–Rhys factor and the barrier can't be trusted. By these energies so much of what the capture frees goes to phonons that it would hardly give light, so its peak and width are only for information. The electron is taken from its band's edge, though by this method it first traps itself in this crystal, by 1.59 eV, which would lower the zero-phonon line by as much. In our tests in GaN, this method's emission peaks were 0.15 to 0.9 eV too low.", "O₂ is taken as no richer than at 1000 K and 1 bar, and all else is at 0 K. With the Fermi level less than 2.44 eV below the conduction-band bottom its energy is below zero, so it would form until it had pushed the Fermi level back.", "By this method, the last hole at a charge of +1 is bound hardly more deeply, if at all, than one that traps itself in the perfect crystal, which gains 1.30 eV with its self-interaction avoided. So it may belong or pass to the host, and that charge may not be stable. Each charge's spin was chosen at a k-point that splits degenerate levels, and in PBEsol unless another came close there, so a higher one may be the true one. Only its likeliest places were calculated, so a lower one may have been missed. Only the nearest neighbours are listed, so longer bonds may be left out. HSE06 often makes so wide a gap too narrow, by a few tenths of an eV or, in the widest, by over 2 eV, so levels may lie further from one edge or both than is given, and one just inside the true gap may be missed. The edges' error also passes into the formation energies of charged states, and of those with a shallow or localised carrier."], "on_the_method": {"known_error": "This sort of defect wasn't checked systematically, but donors' levels deeper than 0.1 eV were 0.4 eV from measured ones on average, and anion vacancies' 0.6 eV; formation energies were 0.5 eV off for Schottky and Frenkel pairs, nearly all in halides, and a like calculation of neutral oxygen vacancies was 0.8 eV off."}}, "run_times": {"this_property": ["Our DFT code, r²SCAN single point (30 atoms, 24 k-points): 26 s on 4 vCPUs (Intel Xeon Platinum 8259CL).", "Our DFT code, HSE06 single point with band energies (30 atoms, 18 k-points, bands at 1 k-point): 1.8 min on 16 vCPUs (AMD EPYC).", "Our DFT code, r²SCAN single point with band energies (30 atoms, 48 k-points, bands at 4 k-points): 10 s on 16 vCPUs (AMD EPYC).", "Our DFT code, r²SCAN DFPT Γ-point phonons, permittivity and Born charges with their ground state (30 atoms, 24 k-points, further k-points of its own for the field's response): 53 s on 16 vCPUs (AMD EPYC).", "pydefect, finite-size charge corrections, 18 runs: 2 to 4 s each on 4 vCPUs, summing to 53 s.", "Its runs, timed or not, include those on the perfect crystal, and any on an element, but not those behind its hull of competing phases."]}}